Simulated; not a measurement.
{"series": "Ca on In in InAs", "what_changes": "the dopant's concentration, and with it the shape of its ordered array", "about": "These values are gathered from the members' own records, and the series may have further members that aren't given here. A pair of members is compared in the methods that have both. The methods disagree on it if two put it in opposite orders, each by more than any stated margin, and it's otherwise too close to tell if one is within that margin. Signs are counted likewise. A percentage is null where the mean size is within the margin. Agreement between methods doesn't show that they're right.", "quantities": [{"quantity": "free electrons for each dopant, with holes negative", "methods_and_checks": ["Plane-wave PAW calculations in VASP 6.6.1 (our patched build) of ordered supercells with the undoped lattice, on r²SCAN's structures (with rVV10 in a layered host), with no spin–orbit coupling. Our own script unfolds their bands onto the host's."], "members": [{"member": "1.56% of the In sites (2.8×10²⁰ cm⁻³)", "r²SCAN": -1.0, "TASK": -1.0, "LAK": -1.0}, {"member": "3.12% of the In sites (5.6×10²⁰ cm⁻³)", "HSE06": -1.0, "r²SCAN": -1.0, "TASK": -1.0, "LAK": -1.0}, {"member": "6.25% of the In sites (1.1×10²¹ cm⁻³)", "HSE06": -1.0, "r²SCAN": -1.0, "TASK": -1.0, "LAK": -1.0}], "agreement": {"margin": 0.15, "all methods": {"on_each_member's_sign": {"agree": 3, "disagree": 0}, "on_each_pair's_order": {"agree": 0, "disagree": 0, "too_close_to_tell": 3}}, "TASK against r²SCAN": {"on_each_member's_sign": {"agree": 3, "disagree": 0}, "on_each_pair's_order": {"agree": 0, "disagree": 0, "too_close_to_tell": 3}, "mean_difference": 0.0, "mean_absolute_difference_as_percent_of_the_mean_size": 0.0, "mean_absolute_difference_in_changes_between_members_as_percent_of_their_mean_size": null}, "LAK against r²SCAN": {"on_each_member's_sign": {"agree": 3, "disagree": 0}, "on_each_pair's_order": {"agree": 0, "disagree": 0, "too_close_to_tell": 3}, "mean_difference": 0.0, "mean_absolute_difference_as_percent_of_the_mean_size": 0.0, "mean_absolute_difference_in_changes_between_members_as_percent_of_their_mean_size": null}, "HSE06 against r²SCAN": {"on_each_member's_sign": {"agree": 2, "disagree": 0}, "on_each_pair's_order": {"agree": 0, "disagree": 0, "too_close_to_tell": 1}, "mean_difference": 0.0, "mean_absolute_difference_as_percent_of_the_mean_size": 0.0, "mean_absolute_difference_in_changes_between_members_as_percent_of_their_mean_size": null}}}, {"quantity": "the change in the gap between the host's band edges, at the undoped lattice, in eV", "methods_and_checks": ["Plane-wave PAW calculations in VASP 6.6.1 (our patched build) of ordered supercells with the undoped lattice, on r²SCAN's structures (with rVV10 in a layered host), with no spin–orbit coupling. Our own script unfolds their bands onto the host's. None of these functionals has the carriers' dynamical screening, which narrows a real doped crystal's gap, and only the hybrid has part of their exchange. The gap's narrowing by carriers missed our check: for Si in β-Ga₂O₃ and Zn in GaAs, HSE06 gave only about 12% of that inferred from measurements, and the meta-GGAs about 5%. For 11 isovalent dopants in tetrahedral hosts and In₂O₃, HSE06's change of gap, with the lattice free, always had the measured sign, and a median error of 0.02 eV, or 18% (15 to 34% in the meta-GGAs). It missed our check on the differences between one host's dopants. The array's shape matters. For 147 dopants in two shapes of cell, scaled to one concentration, r²SCAN's change of gap differed by a median of 0.012 eV (28% of it), and for one in ten by over 0.04 eV, or more than its own size. The edges are the host's own, at Γ and at Γ, and each is the mean of any states that the dopant splits, at one k-point of the cell. Its own states, a split-off one or another valley may lie further into the gap."], "members": [{"member": "1.56% of the In sites (2.8×10²⁰ cm⁻³)", "r²SCAN": 0.05, "TASK": 0.05, "LAK": 0.038}, {"member": "3.12% of the In sites (5.6×10²⁰ cm⁻³)", "HSE06": 0.09, "r²SCAN": 0.105, "TASK": 0.11, "LAK": 0.086}, {"member": "6.25% of the In sites (1.1×10²¹ cm⁻³)", "HSE06": 0.233, "r²SCAN": 0.254, "TASK": 0.27, "LAK": 0.214}], "agreement": {"margin": 0.01, "all methods": {"on_each_member's_sign": {"agree": 3, "disagree": 0}, "on_each_pair's_order": {"agree": 3, "disagree": 0}}, "TASK against r²SCAN": {"on_each_member's_sign": {"agree": 3, "disagree": 0}, "on_each_pair's_order": {"agree": 3, "disagree": 0}, "mean_difference": 0.007, "mean_absolute_difference_as_percent_of_the_mean_size": 5.1, "mean_absolute_difference_in_changes_between_members_as_percent_of_their_mean_size": 7.8}, "LAK against r²SCAN": {"on_each_member's_sign": {"agree": 3, "disagree": 0}, "on_each_pair's_order": {"agree": 3, "disagree": 0}, "mean_difference": -0.0237, "mean_absolute_difference_as_percent_of_the_mean_size": 17.4, "mean_absolute_difference_in_changes_between_members_as_percent_of_their_mean_size": 13.7}, "HSE06 against r²SCAN": {"on_each_member's_sign": {"agree": 2, "disagree": 0}, "on_each_pair's_order": {"agree": 1, "disagree": 0}, "mean_difference": -0.018, "mean_absolute_difference_as_percent_of_the_mean_size": 10.0, "mean_absolute_difference_in_changes_between_members_as_percent_of_their_mean_size": 4.0}}}, {"quantity": "the change in the gap once the lattice is free, in eV", "methods_and_checks": ["Plane-wave PAW calculations in VASP 6.6.1 (our patched build) of ordered supercells with the undoped lattice, on r²SCAN's structures (with rVV10 in a layered host), with no spin–orbit coupling. Our own script unfolds their bands onto the host's. None of these functionals has the carriers' dynamical screening, which narrows a real doped crystal's gap, and only the hybrid has part of their exchange. The gap's narrowing by carriers missed our check: for Si in β-Ga₂O₃ and Zn in GaAs, HSE06 gave only about 12% of that inferred from measurements, and the meta-GGAs about 5%. For 11 isovalent dopants in tetrahedral hosts and In₂O₃, HSE06's change of gap, with the lattice free, always had the measured sign, and a median error of 0.02 eV, or 18% (15 to 34% in the meta-GGAs). It missed our check on the differences between one host's dopants. The array's shape matters. For 147 dopants in two shapes of cell, scaled to one concentration, r²SCAN's change of gap differed by a median of 0.012 eV (28% of it), and for one in ten by over 0.04 eV, or more than its own size. The edges are the host's own, at Γ and at Γ, and each is the mean of any states that the dopant splits, at one k-point of the cell. Its own states, a split-off one or another valley may lie further into the gap. To that is added the undoped host's change of gap, in r²SCAN, under the strain that would free the doped cell."], "members": [{"member": "1.56% of the In sites (2.8×10²⁰ cm⁻³)", "r²SCAN": 0.031, "TASK": 0.031, "LAK": 0.019}, {"member": "3.12% of the In sites (5.6×10²⁰ cm⁻³)", "HSE06": 0.051, "r²SCAN": 0.067, "TASK": 0.071, "LAK": 0.048}, {"member": "6.25% of the In sites (1.1×10²¹ cm⁻³)", "HSE06": 0.154, "r²SCAN": 0.175, "TASK": 0.191, "LAK": 0.136}], "agreement": {"margin": 0.01, "all methods": {"on_each_member's_sign": {"agree": 3, "disagree": 0}, "on_each_pair's_order": {"agree": 3, "disagree": 0}}, "TASK against r²SCAN": {"on_each_member's_sign": {"agree": 3, "disagree": 0}, "on_each_pair's_order": {"agree": 3, "disagree": 0}, "mean_difference": 0.00667, "mean_absolute_difference_as_percent_of_the_mean_size": 7.3, "mean_absolute_difference_in_changes_between_members_as_percent_of_their_mean_size": 11.1}, "LAK against r²SCAN": {"on_each_member's_sign": {"agree": 3, "disagree": 0}, "on_each_pair's_order": {"agree": 3, "disagree": 0}, "mean_difference": -0.0233, "mean_absolute_difference_as_percent_of_the_mean_size": 25.6, "mean_absolute_difference_in_changes_between_members_as_percent_of_their_mean_size": 18.7}, "HSE06 against r²SCAN": {"on_each_member's_sign": {"agree": 2, "disagree": 0}, "on_each_pair's_order": {"agree": 1, "disagree": 0}, "mean_difference": -0.0185, "mean_absolute_difference_as_percent_of_the_mean_size": 15.3, "mean_absolute_difference_in_changes_between_members_as_percent_of_their_mean_size": 4.6}}}, {"quantity": "the Fermi level's depth into the valence band, in eV", "methods_and_checks": ["Plane-wave PAW calculations in VASP 6.6.1 (our patched build) of ordered supercells with the undoped lattice, on r²SCAN's structures (with rVV10 in a layered host), with no spin–orbit coupling. Our own script unfolds their bands onto the host's. The rise of the absorption edge, or of the Fermi level over the valence edge, missed our check: for 10 donors in oxides and GaN, HSE06's was always above the measured one, by a median of 0.24 eV, or 82%, and the meta-GGAs' by 0.23 to 0.29 eV. It had the right order in 39 of the 41 pairs of one lab's samples that differ by over 0.05 eV. Between two shapes of cell, for 120 donors and acceptors in r²SCAN, the dopant's effect on the Fermi level differed by a median of 0.006 eV (2% of its depth), and for one in ten by over 0.04 eV (9%). Its effect on the mass differed by under 4% of the mass for nine in ten."], "members": [{"member": "1.56% of the In sites (2.8×10²⁰ cm⁻³)", "r²SCAN": 0.104, "TASK": 0.108, "LAK": 0.101}, {"member": "3.12% of the In sites (5.6×10²⁰ cm⁻³)", "HSE06": 0.171, "r²SCAN": 0.156, "TASK": 0.162, "LAK": 0.151}, {"member": "6.25% of the In sites (1.1×10²¹ cm⁻³)", "HSE06": 0.246, "r²SCAN": 0.221, "TASK": 0.231, "LAK": 0.215}], "agreement": {"margin": 0.03, "all methods": {"on_each_member's_sign": {"agree": 3, "disagree": 0}, "on_each_pair's_order": {"agree": 3, "disagree": 0}}, "TASK against r²SCAN": {"on_each_member's_sign": {"agree": 3, "disagree": 0}, "on_each_pair's_order": {"agree": 3, "disagree": 0}, "mean_difference": 0.00667, "mean_absolute_difference_as_percent_of_the_mean_size": 4.2, "mean_absolute_difference_in_changes_between_members_as_percent_of_their_mean_size": 5.1}, "LAK against r²SCAN": {"on_each_member's_sign": {"agree": 3, "disagree": 0}, "on_each_pair's_order": {"agree": 3, "disagree": 0}, "mean_difference": -0.00467, "mean_absolute_difference_as_percent_of_the_mean_size": 2.9, "mean_absolute_difference_in_changes_between_members_as_percent_of_their_mean_size": 2.6}, "HSE06 against r²SCAN": {"on_each_member's_sign": {"agree": 2, "disagree": 0}, "on_each_pair's_order": {"agree": 1, "disagree": 0}, "mean_difference": 0.02, "mean_absolute_difference_as_percent_of_the_mean_size": 10.6, "mean_absolute_difference_in_changes_between_members_as_percent_of_their_mean_size": 15.4}}}, {"quantity": "the holes' optical mass, in free electron masses", "methods_and_checks": ["Plane-wave PAW calculations in VASP 6.6.1 (our patched build) of ordered supercells with the undoped lattice, on r²SCAN's structures (with rVV10 in a layered host), with no spin–orbit coupling. Our own script unfolds their bands onto the host's. The masses missed our check against measured plasma energies: for 10 pairs of host and dopant, HSE06's median error was 32%, and the meta-GGAs' 19 to 34%. In HSE06, Mo in In₂O₃ got no mass, and counts as a miss. P in Ge was within 1%, Sn in In₂O₃ about 10% too light, C in GaAs 45% too heavy, and Nb in SrTiO₃ 65% too light. Two labs' masses for Al in ZnO themselves differ by a factor of 1.8. Between two shapes of cell, for 120 donors and acceptors in r²SCAN, the dopant's effect on the Fermi level differed by a median of 0.006 eV (2% of its depth), and for one in ten by over 0.04 eV (9%). Its effect on the mass differed by under 4% of the mass for nine in ten."], "members": [{"member": "1.56% of the In sites (2.8×10²⁰ cm⁻³)", "r²SCAN": 0.508, "TASK": 0.492, "LAK": 0.525}, {"member": "3.12% of the In sites (5.6×10²⁰ cm⁻³)", "HSE06": 0.496, "r²SCAN": 0.539, "TASK": 0.526, "LAK": 0.558}, {"member": "6.25% of the In sites (1.1×10²¹ cm⁻³)", "HSE06": 0.59, "r²SCAN": 0.652, "TASK": 0.638, "LAK": 0.673}], "agreement": {"margin": 0.05, "all methods": {"on_each_member's_sign": {"agree": 3, "disagree": 0}, "on_each_pair's_order": {"agree": 2, "disagree": 0, "too_close_to_tell": 1}}, "TASK against r²SCAN": {"on_each_member's_sign": {"agree": 3, "disagree": 0}, "on_each_pair's_order": {"agree": 2, "disagree": 0, "too_close_to_tell": 1}, "mean_difference": -0.0143, "mean_absolute_difference_as_percent_of_the_mean_size": 2.5, "mean_absolute_difference_in_changes_between_members_as_percent_of_their_mean_size": 2.1}, "LAK against r²SCAN": {"on_each_member's_sign": {"agree": 3, "disagree": 0}, "on_each_pair's_order": {"agree": 2, "disagree": 0, "too_close_to_tell": 1}, "mean_difference": 0.019, "mean_absolute_difference_as_percent_of_the_mean_size": 3.4, "mean_absolute_difference_in_changes_between_members_as_percent_of_their_mean_size": 2.8}, "HSE06 against r²SCAN": {"on_each_member's_sign": {"agree": 2, "disagree": 0}, "on_each_pair's_order": {"agree": 1, "disagree": 0}, "mean_difference": -0.0525, "mean_absolute_difference_as_percent_of_the_mean_size": 8.8, "mean_absolute_difference_in_changes_between_members_as_percent_of_their_mean_size": 16.8}}}, {"quantity": "the holes' optical mass over that of the undoped host's rigid bands with as many, less one, in %", "methods_and_checks": ["Plane-wave PAW calculations in VASP 6.6.1 (our patched build) of ordered supercells with the undoped lattice, on r²SCAN's structures (with rVV10 in a layered host), with no spin–orbit coupling. Our own script unfolds their bands onto the host's. Between two shapes of cell, for 120 donors and acceptors in r²SCAN, the dopant's effect on the Fermi level differed by a median of 0.006 eV (2% of its depth), and for one in ten by over 0.04 eV (9%). Its effect on the mass differed by under 4% of the mass for nine in ten."], "members": [{"member": "1.56% of the In sites (2.8×10²⁰ cm⁻³)", "r²SCAN": 12.0, "TASK": 12.0, "LAK": 12.0}, {"member": "3.12% of the In sites (5.6×10²⁰ cm⁻³)", "HSE06": 12.0, "r²SCAN": 16.0, "TASK": 17.0, "LAK": 16.0}, {"member": "6.25% of the In sites (1.1×10²¹ cm⁻³)", "HSE06": 25.0, "r²SCAN": 33.0, "TASK": 33.0, "LAK": 32.0}], "agreement": {"margin": 8.0, "all methods": {"on_each_member's_sign": {"agree": 3, "disagree": 0}, "on_each_pair's_order": {"agree": 2, "disagree": 0, "too_close_to_tell": 1}}, "TASK against r²SCAN": {"on_each_member's_sign": {"agree": 3, "disagree": 0}, "on_each_pair's_order": {"agree": 2, "disagree": 0, "too_close_to_tell": 1}, "mean_difference": 0.333, "mean_absolute_difference_as_percent_of_the_mean_size": 1.6, "mean_absolute_difference_in_changes_between_members_as_percent_of_their_mean_size": 4.8}, "LAK against r²SCAN": {"on_each_member's_sign": {"agree": 3, "disagree": 0}, "on_each_pair's_order": {"agree": 2, "disagree": 0, "too_close_to_tell": 1}, "mean_difference": -0.333, "mean_absolute_difference_as_percent_of_the_mean_size": 1.6, "mean_absolute_difference_in_changes_between_members_as_percent_of_their_mean_size": 4.8}, "HSE06 against r²SCAN": {"on_each_member's_sign": {"agree": 2, "disagree": 0}, "on_each_pair's_order": {"agree": 1, "disagree": 0}, "mean_difference": -6.0, "mean_absolute_difference_as_percent_of_the_mean_size": 24.5, "mean_absolute_difference_in_changes_between_members_as_percent_of_their_mean_size": 23.5}}}, {"quantity": "the rise of the vertical absorption edge with holes, at the undoped lattice, in eV", "methods_and_checks": ["Plane-wave PAW calculations in VASP 6.6.1 (our patched build) of ordered supercells with the undoped lattice, on r²SCAN's structures (with rVV10 in a layered host), with no spin–orbit coupling. Our own script unfolds their bands onto the host's. None of these functionals has the carriers' dynamical screening, which narrows a real doped crystal's gap, and only the hybrid has part of their exchange. The rise of the absorption edge, or of the Fermi level over the valence edge, missed our check: for 10 donors in oxides and GaN, HSE06's was always above the measured one, by a median of 0.24 eV, or 82%, and the meta-GGAs' by 0.23 to 0.29 eV. It had the right order in 39 of the 41 pairs of one lab's samples that differ by over 0.05 eV."], "members": [{"member": "1.56% of the In sites (2.8×10²⁰ cm⁻³)", "r²SCAN": 0.264, "TASK": 0.263, "LAK": 0.238}, {"member": "3.12% of the In sites (5.6×10²⁰ cm⁻³)", "HSE06": 0.435, "r²SCAN": 0.434, "TASK": 0.435, "LAK": 0.393}, {"member": "6.25% of the In sites (1.1×10²¹ cm⁻³)", "HSE06": 0.744, "r²SCAN": 0.737, "TASK": 0.75, "LAK": 0.668}], "agreement": {"margin": 0.03, "all methods": {"on_each_member's_sign": {"agree": 3, "disagree": 0}, "on_each_pair's_order": {"agree": 3, "disagree": 0}}, "TASK against r²SCAN": {"on_each_member's_sign": {"agree": 3, "disagree": 0}, "on_each_pair's_order": {"agree": 3, "disagree": 0}, "mean_difference": 0.00433, "mean_absolute_difference_as_percent_of_the_mean_size": 1.0, "mean_absolute_difference_in_changes_between_members_as_percent_of_their_mean_size": 3.0}, "LAK against r²SCAN": {"on_each_member's_sign": {"agree": 3, "disagree": 0}, "on_each_pair's_order": {"agree": 3, "disagree": 0}, "mean_difference": -0.0453, "mean_absolute_difference_as_percent_of_the_mean_size": 9.5, "mean_absolute_difference_in_changes_between_members_as_percent_of_their_mean_size": 9.1}, "HSE06 against r²SCAN": {"on_each_member's_sign": {"agree": 2, "disagree": 0}, "on_each_pair's_order": {"agree": 1, "disagree": 0}, "mean_difference": 0.004, "mean_absolute_difference_as_percent_of_the_mean_size": 0.7, "mean_absolute_difference_in_changes_between_members_as_percent_of_their_mean_size": 2.0}}}, {"quantity": "the lattice's mean linear strain over the dopants' density, in Å³", "methods_and_checks": ["r²SCAN in VASP 6.6.1 (our patched build): the stress of an ordered supercell, relaxed at the undoped lattice, over the host's stiffness. Against measured lattices, for 17 dopants in Si, Ge, diamond, GaAs, GaSb and two oxides, the median error in the strain over the dopants' density was 0.25 Å³, or 9%, with every sign right, which passed our check. In those oxides, Nb's in SrTiO₃ was 1% too large, and Sn's in In₂O₃ 37% too small. It has no layered host."], "members": [{"member": "1.56% of the In sites (2.8×10²⁰ cm⁻³)", "r²SCAN": 4.12}, {"member": "3.12% of the In sites (5.6×10²⁰ cm⁻³)", "r²SCAN": 4.21}, {"member": "6.25% of the In sites (1.1×10²¹ cm⁻³)", "r²SCAN": 4.31}]}]}